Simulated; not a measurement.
{"formula": "La2YGa4", "space_group": "Immm", "property": "Bader charges", "method": {"name": "r²SCAN, with Bader's analysis of the density", "program": "our DFT code", "known_error": "In our tests on over 100 crystals, our DFT code's and VASP's mean charges of an element differed by 0.01 e in the median, and by about 0.3 e at most, in perchlorates, where our DFT code's match a calculation with all the electrons."}, "notes": ["Sites are numbered by element in the order of the structure's list, and are given only where an element's atoms differ by 0.05 e or more.", "A Bader charge is not an oxidation state: in a salt it's usually smaller, and in an alloy it also counts how the atoms share the space.", "Our own script averages the atoms' charges, and gives any maximum of the density on a bond between two like atoms of a non-metal or metalloid to those atoms.", "Electrons between the atoms, as in an electride, count as an atom's unless the density has a maximum there."], "caution": "The crystal's structure or ground state is in some doubt; see the notes after the results.", "values": {"mean_charges_e": {"La": 1.19, "Y": 1.67, "Ga": -1.01}, "charges_of_unlike_sites_e": {"Ga1": -1.16, "Ga2": -0.86}, "mean_basin_volumes_Å3": {"La": 26.9, "Y": 18.1, "Ga": 25.9}}, "structure": {"cell": {"a": 4.197, "b": 4.365, "c": 19.144}, "sites": [["La", "4i", 0, 0, 0.1851], ["Y", "2b", 0, 0.5, 0.5], ["Ga", "4i", 0, 0, 0.366], ["Ga", "4j", 0.5, 0, 0.4371]], "relaxed_in": "r²SCAN", "starting_structure": "a calculated one from the Alexandria database"}, "ground_state": {"method": "r²SCAN", "program": "our DFT code", "energy_above_hull_meV_per_atom": 53, "magnetic_order": "ferromagnetic", "kind_of_order_is_decided_in_this_method": false}, "notes_on_the_results": {"notes": ["The remaining notes are on the crystal's structure and ground state.", "The magnetic order is undecided, since a rougher run with opposed spins, which are slight within the atomic spheres, ended near or below parallel spins and wasn't followed up. DFT often gives a metal weak moments that the real one lacks, so this one's may not be real."]}, "run_times": {"this_property": ["Our DFT code, r²SCAN single point with Bader charges, 2 runs (7 atoms, 512 k-points, spin-polarised): 32 to 39 s each on 16 vCPUs (AMD EPYC)."]}}